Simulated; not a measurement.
{"formula": "Ni2RhTe4", "space_group": "P-1", "property": "plasma frequency and Fermi velocity", "method": {"name": "r²SCAN", "program": "The DFT code and BoltzTraP2 26.3.1", "known_error": "In our tests on 28 metals, its plasma frequencies missed the measured ones by 13% in the median and were mostly too high, most of all in the magnets Fe and FeSn, at 1.7 and 2.6 times the measured."}, "notes": ["BoltzTraP2 interpolated the bands from 793 irreducible k-points. The sums over the Fermi surface are at 300 K, without spin–orbit coupling. The plasma frequency is Drude's, unscreened. All electrons are taken to have one mean free path λ, which isn't calculated. Correlations that make electrons heavier are left out."], "caution": "The crystal's structure or ground state is in some doubt; see the notes after the results.", "values": {"plasma_frequency_eV": 2.98, "rms_fermi_velocity_1e5_m_per_s": 4.07, "resistivity_times_mean_free_path_1e-16_ohm_m2": 24.0, "lowest_plasma_frequency_eV": 2.49, "highest_plasma_frequency_eV": 3.42, "resistivity_times_mean_free_path_along_best_axis_1e-16_ohm_m2": 19.1, "resistivity_times_mean_free_path_along_worst_axis_1e-16_ohm_m2": 32.6}, "structure": {"cell": {"a": 4.166, "b": 6.328, "c": 6.373, "alpha": 66.85, "beta": 78.49, "gamma": 85.25}, "sites": [["Ni", "2i", 0.4011, 0.3349, 0.4318], ["Rh", "1a", 0, 0, 0], ["Te", "2i", 0.066, 0.4504, 0.7559], ["Te", "2i", 0.4198, 0.0322, 0.257]], "relaxed_in": "r²SCAN", "starting_structure": "a calculated one from the Alexandria database"}, "ground_state": {"method": "r²SCAN", "program": "dft", "energy_above_hull_meV_per_atom": 25, "magnetic_order": "none"}, "notes_on_the_results": {"notes": ["The plasma frequency is 3.42 eV at 3° from the normal to the bc plane, 2.96 at 2° from c and 2.49 at 2° from the normal to the ac plane, with a root mean square of 2.98. On their own k-mesh, these sums have 0.44 states per eV and atom at the Fermi level.", "The resistivity times λ is 19.1 × 10⁻¹⁶ Ω m² at 4° from the normal to the bc plane, 23.7 at 6° from c and 32.6 at 5° from the normal to the ac plane, with a harmonic mean of 24.0.", "The remaining notes are on the crystal's structure and ground state.", "Another structure of this formula, one built by analogy with a form of Ni₂RhS₄, in space group Imma, lies 22 meV per atom below the crystal."]}, "run_times": {"this_property": ["r²SCAN single point with band energies, 3 runs (7 atoms, 300 k-points): from 9 s (bands at 266 k-points) to 59 s (bands at 320 k-points) on 16 vCPUs, summing to 90 s.", "BoltzTraP2, band interpolation and Boltzmann transport, 2 runs (7 atoms, 5 bands): 3 s (266 irreducible k-points) and 6 s (793 irreducible k-points) on 4 vCPUs (AMD EPYC).", "Together these used 25 vCPU-minutes."]}}